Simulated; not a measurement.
{"formula": "Hg2SbP", "space_group": "R3m", "property": "band gap", "method": {"name": "HSE06, without phonons or spin–orbit coupling, but for the values that name the coupling", "program": "dft", "known_error": "In our tests HSE06 closed several narrow gaps, of up to 0.3 eV, and an optical one of 0.75 eV. A zero can also be false where the real crystal has a lower symmetry."}, "caution": "The crystal's structure or ground state is in some doubt; see the notes after the results.", "structure": {"cell": {"a": 3.83, "c": 22.864}, "sites": [["Hg", "3a", 0, 0, 0], ["Hg", "3a", 0, 0, 0.2471], ["Sb", "3a", 0, 0, 0.4813], ["P", "3a", 0, 0, 0.7512]], "relaxed_in": "r²SCAN+rVV10", "starting_structure": "a calculated one from the Alexandria database"}, "values": {"band_gap_eV": 0.0, "band_gap_with_spin_orbit_eV": 0.0}, "ground_state": {"method": "r²SCAN+rVV10", "program": "dft", "energy_above_hull_meV_per_atom": 91, "band_gap_eV": 0.0, "band_gap_with_spin_orbit_eV": 0.0, "magnetic_order": "none"}, "notes_on_the_results": {"notes": ["When HSE06 is made self-consistent with spin–orbit coupling, there is still no gap.", "The remaining notes are on the crystal's structure and ground state.", "The crystal's relaxation moved far from the starting structure.", "The crystal's strongest bonds, judged by their lengths, formed layers before its relaxation, and now form a three-dimensional network."]}, "run_times": {"this_property": ["HSE06 single point with band energies (4 atoms, 196 k-points, bands at 8 k-points): 56 s on 16 vCPUs (Intel Xeon).", "r²SCAN+SOC single point with band energies (4 atoms, 338 k-points, with a search for the band edges over many further k-points): 18 s on 16 vCPUs (Intel Xeon).", "HSE06+SOC single point with band energies (4 atoms, 196 k-points, bands at 4 k-points): 4.5 min on 16 vCPUs (Intel Xeon).", "r²SCAN single point, 2 runs (4 atoms): 7 s (100 k-points) and 35 s (2,700 k-points) on 4 vCPUs (Intel Xeon).", "r²SCAN single point with band energies (4 atoms, 500 k-points, bands at 276 k-points): 21 s on 4 vCPUs (Intel Xeon).", "Together these used 96 vCPU-minutes."]}}